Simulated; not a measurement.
{"series": "Ag in place of Ti at the grain boundaries of TiSi2 (C54)", "what_changes": "the boundary", "about": "These values are gathered from the members' own records, and the series may have further members that aren't given here. A pair of members is compared in the methods that have both. The methods disagree on it if two put it in opposite orders, each by more than any stated margin, and it's otherwise too close to tell if one is within that margin. Signs are counted likewise. A percentage is null where the mean size is within the margin. Agreement between methods doesn't show that they're right.", "quantities": [{"quantity": "segregation energy, in eV: the guest's lowest form at the boundary less its lowest in the bulk, so negative where it's bound", "methods_and_checks": ["r²SCAN relaxations, from a learned potential's search, with the other methods as single points on those structures, scaled to their own lattices. They're at 0 K, with one guest in a small periodic cell. A guest is kept to its named sort of site, in the bulk too, though it may prefer another. In our tests on 6 cases in conducting compounds, twice the area moved the lowest segregation energy by 0.03 eV on average (3% of the mean size, and at most 0.05 eV), and the change in the work of separation by 0.02 eV on average (2% of the mean size, and at most 0.03 eV). Harder searches on other potentials found a form over 0.05 eV lower, in the bulk or at the boundary, in 1 of 20 random cases, and on the faces in 1 of 20. The wider cells were of NiAl, RuAl and TiN, the searches were in those, ZrN and TaN, and neither had a silicide or an antisite. Too few measurements could be compared to pass or fail our segregation energies in conducting compounds. Against the only one, a loosely measured free energy in NiAl, r²SCAN bound the guest too strongly, by 438% of the measured size."], "members": [{"member": "(011) twin boundary", "r²SCAN": -0.53, "PBEsol": -0.47, "RPBE": -0.49}, {"member": "(113) twin boundary", "r²SCAN": -1.6, "PBEsol": -1.52, "RPBE": -1.44}], "agreement": {"margin": 0.05, "all methods": {"on_each_member's_sign": {"agree": 2, "disagree": 0}, "on_each_pair's_order": {"agree": 1, "disagree": 0}}, "PBEsol against r²SCAN": {"on_each_member's_sign": {"agree": 2, "disagree": 0}, "on_each_pair's_order": {"agree": 1, "disagree": 0}, "mean_difference": 0.07, "mean_absolute_difference_as_percent_of_the_mean_size": 6.6, "mean_absolute_difference_in_changes_between_members_as_percent_of_their_mean_size": 1.9}, "RPBE against r²SCAN": {"on_each_member's_sign": {"agree": 2, "disagree": 0}, "on_each_pair's_order": {"agree": 1, "disagree": 0}, "mean_difference": 0.1, "mean_absolute_difference_as_percent_of_the_mean_size": 9.4, "mean_absolute_difference_in_changes_between_members_as_percent_of_their_mean_size": 11.2}}}, {"quantity": "change in the ideal work of separation, in eV for each guest, when the boundary is parted into two free faces, with the guest in its lowest form on or just under either face", "methods_and_checks": ["r²SCAN relaxations, from a learned potential's search, with the other methods as single points on those structures, scaled to their own lattices. They're at 0 K, with one guest in a small periodic cell. A guest is kept to its named sort of site, in the bulk too, though it may prefer another. In our tests on 6 cases in conducting compounds, twice the area moved the lowest segregation energy by 0.03 eV on average (3% of the mean size, and at most 0.05 eV), and the change in the work of separation by 0.02 eV on average (2% of the mean size, and at most 0.03 eV). Harder searches on other potentials found a form over 0.05 eV lower, in the bulk or at the boundary, in 1 of 20 random cases, and on the faces in 1 of 20. The wider cells were of NiAl, RuAl and TiN, the searches were in those, ZrN and TaN, and neither had a silicide or an antisite. Too few measurements could be compared to pass or fail our changes to cohesion in conducting compounds. r²SCAN had the right sign for 0 of 2 guests that mechanical tests find to strengthen NiAl's boundaries, or for 2 of 2 with the guest left where the cut finds it. No other compound was checked."], "members": [{"member": "(011) twin boundary", "note": "Relaxed again without the guest, the host of the lowest form on the faces ends in another form, 0.14 eV below the clean parted cell in r²SCAN. The guest's energies there count from that host. If it takes that form only once the guest has gone, they're too high by as much. Relaxed again without the guest, the host of the form that the cut leaves ends in another form, 0.18 eV below the clean parted cell in r²SCAN. The guest's energies there count from that host. If it takes that form only once the guest has gone, they're too high by as much.", "r²SCAN": -1.88, "PBEsol": -1.83, "RPBE": -1.82}, {"member": "(113) twin boundary", "note": "A form that counts on the faces moves three or more of the host's atoms by over 0.6 Å in this narrow cell, so its energy may depend on the coverage. So its faces are metastable, and the value of a guest that disturbs them is unsure by up to about 0.5 eV. ", "r²SCAN": -1.31, "PBEsol": -1.08, "RPBE": -1.35}], "agreement": {"margin": 0.05, "all methods": {"on_each_member's_sign": {"agree": 2, "disagree": 0}, "on_each_pair's_order": {"agree": 1, "disagree": 0}}, "PBEsol against r²SCAN": {"on_each_member's_sign": {"agree": 2, "disagree": 0}, "on_each_pair's_order": {"agree": 1, "disagree": 0}, "mean_difference": 0.14, "mean_absolute_difference_as_percent_of_the_mean_size": 8.8, "mean_absolute_difference_in_changes_between_members_as_percent_of_their_mean_size": 31.6}, "RPBE against r²SCAN": {"on_each_member's_sign": {"agree": 2, "disagree": 0}, "on_each_pair's_order": {"agree": 1, "disagree": 0}, "mean_difference": 0.01, "mean_absolute_difference_as_percent_of_the_mean_size": 3.1, "mean_absolute_difference_in_changes_between_members_as_percent_of_their_mean_size": 17.5}}}]}